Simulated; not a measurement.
{"material": "ErGa₂ on β-Ga₂O₃(001)", "family": "contacts to zinc oxide and gallium oxide", "design": {"semiconductor": "beta-Ga2O3", "face": "(001)", "contact": "ErGa2"}, "name": "ErGa₂ on β-Ga₂O₃(001)", "semiconductor": "beta-Ga2O3", "semiconductor_face": "(001)", "contact": "ErGa2", "contact_structure": "relaxed from COD 1525485", "contact_space_group": "P6/mmm", "spin": "none, so any magnetic order is left out", "terminating_element": null, "segregated_element": null, "method": "Periodic cells of alternating semiconductor and contact, each with two interfaces and its own orientation of the contact, which takes the strain. The learned potential PET-MAD chose each cell's endings and arrangement. The DFT code then relaxed all but the semiconductor's middle in r²SCAN (PAW, 480 eV). That build's own runs of the bulk crystals set its energies and levels against tables of the crystals' lattices, energies of formation and HSE06 band edges. A barrier joins r²SCAN's Fermi level to the bulk's HSE06 band edges through the electrostatic potential in that middle. It and the interface energy are means of the cell's two interfaces. The interface energy is against the bulk semiconductor and the strained contact, whose strain energy is the learned potential's, at the chemical potentials given, which are in the middle of any range that is left free, and against the pure element for any added atoms. That with no reservoir has each cell at the potentials that favour it least, of those that the two crystals allow. A relaxation has settled once its forces are under 0.12 eV/Å and the next step promises under 0.03 eV, or once they are under 0.35 eV/Å and two steps have gained under 0.03 eV.", "check_against_measurements": {"summary": "This method failed its comparison with measurements on such contacts. Against published electron barriers of 28 contacts on ZnO and β-Ga₂O₃, it was 0.57 eV off (root mean square), and 0.28 eV too low on average. The difference between two contacts was 0.75 eV off, which is worse than the 0.25 eV of predicting none, as it makes barriers vary with the metal far more than measured ones do. Compounds and interface energies are unchecked. That comparison came before the search was made to favour stoichiometric faces, and a rerun of most of its cases was still worse than predicting none. The calculated gaps of ZnO and β-Ga₂O₃ are only 2.50 and 4.19 eV, against a measured 3.35 (as quoted in Allen's thesis, University of Canterbury, 2008) and 4.88 (as quoted by Mock et al., Physical Review B 96, 245205, 2017), so hole barriers are probably too low. So these values are this method's, and aren't known to be a real contact's.", "properties": {}}, "notes": ["the 4f electrons of Er are held in the core, as for a trivalent atom", "every interface is clean and at 0 K; the search lets the outer 3 to 4 Å of each crystal mix, which for a reactive metal can take up most or all of the contact, as that may be only 11 Å thick", "the search is short and can miss the lowest arrangement, and the barriers have no image lowering or band bending", "the k-mesh is shifted to leave out the zone's centre, so states at a band's very edge aren't sampled; a negative barrier means that the Fermi level lies in the band, and its size is rough", "the learned potential was given Y in place of Er", "in choosing the cells, any more or less O than a stoichiometric face has was priced at whichever end of the semiconductor's range of chemical potentials favours it least"], "caution": "Some of these results are doubtful; see the notes after them.", "electron_barrier_eV": -0.12, "hole_barrier_eV": 4.3, "hse06_band_gap_eV": 4.19, "interface_energy_J_per_m2": -0.74, "interface_energy_with_no_reservoir_J_per_m2": 0.33, "values_are": "means over the cells", "cells_without_a_result": 0, "barrier_standard_error_eV": 0.27, "barrier_standard_error_is": "from the 0.27 eV by which such a contact's cells usually scatter", "chemical_potentials_against_the_elements_eV": {"Ga": -0.54, "O": -3.12, "Er": -1.08}, "cells": [{"contact_face": "(10-10)", "contact_strains_percent": [6.5, 3.9], "area_angstrom2": 74.5, "formula": "Er19Ga89O104", "electron_barrier_eV": -0.12, "hole_barrier_eV": 4.3, "interface_energy_J_per_m2": -0.74, "rough_electron_barriers_at_the_semiconductors_upper_and_lower_faces_from_the_field_in_its_middle_eV": [0.01, -0.24], "k_mesh": [4, 2, 1], "largest_force_eV_per_angstrom": 0.079, "relaxation_settled": true, "thickest_mixed_layer_angstrom": 0.0, "contact_atoms": 44, "contact_atoms_over_3.6_angstrom_from_the_semiconductors": 30, "structure_from_the_learned_potential": {"lattice_angstrom": [[-6.077, 0.0, 0.0], [0.0, -12.256, 0.0], [-2.609, 3.941, 37.5]], "species": ["Ga", "Ga", "Ga", "Ga", "Ga", "Ga", "Er", "Er", "Er", "Er", "Er", "Er", "O", "O", "O", "O", "O", "O", "O", "O", "Ga", "Ga", "Ga", "Ga", "O", "O", "O", "O", "Ga", "Ga", "Ga", "Ga", "O", "O", "O", "O", "O", "O", "O", "O", "Ga", "Ga", "Ga", "Ga", "O", "O", "O", "O", "Ga", "Ga", "Ga", "Ga", "O", "O", "O", "O", "O", "O", "O", "O", "Ga", "Ga", "Ga", "Ga", "O", "O", "O", "O", "Ga", "Ga", "Ga", "Ga", "O", "O", "O", "O", "O", "O", "O", "O", "Ga", "Ga", "Ga", "Ga", "O", "O", "O", "O", "Ga", "Ga", "Ga", "Ga", "O", "O", "O", "O", "O", "O", "O", "O", "Ga", "Ga", "Ga", "Ga", "O", "O", "O", "O", "Ga", "Ga", "Ga", "Ga", "O", "O", "O", "O", "O", "O", "O", "O", "Ga", "Ga", "Ga", "Ga", "O", "O", "O", "O", "Ga", "Ga", "Ga", "Ga", "O", "O", "O", "O", "O", "O", "O", "O", "Ga", "Ga", "Ga", "Ga", "O", "O", "O", "O", "Ga", "Ga", "Ga", "Ga", "O", "O", "O", "O", "O", "O", "O", "O", "Ga", "Ga", "Ga", "O", "O", "Ga", "Ga", "O", "O", "Ga", "Ga", "Ga", "O", "O", "O", "O", "O", "O", "O", "O", "Er", "Er", "Er", "Er", "Er", "Ga", "Ga", "Ga", "Ga", "Ga", "Ga", "Ga", "Er", "Er", "Er", "Er", "Ga", "Ga", "Ga", "Ga", "Ga", "Ga", "Ga", "Ga", "Er", "Er", "Er", "Er", "Ga", "Ga", "Ga", "Ga"], "cartesian_positions_angstrom": [[-0.034, -8.276, -14.948], [-5.636, -5.45, -14.77], [-2.694, -11.497, -14.738], [-5.127, -10.849, -14.763], [-2.709, -5.664, -14.722], [-0.539, -0.497, -14.404], [-3.516, -8.692, -13.56], [-1.038, -3.085, -13.476], [-4.175, -0.965, -12.689], [-0.737, -6.889, -12.323], [-0.525, -10.558, -12.248], [-4.02, -4.711, -12.157], [-2.756, -2.69, -12.046], [-5.495, -2.745, -12.007], [-5.047, -8.526, -11.921], [-1.872, -8.764, -11.9], [-4.733, -12.078, -10.902], [-2.492, -5.935, -11.038], [-5.606, -5.821, -10.849], [-1.601, -11.985, -10.817], [-4.737, -8.851, -10.149], [-2.676, -2.723, -10.152], [-5.749, -2.809, -10.157], [-1.77, -8.941, -10.01], [-0.179, -9.924, -9.959], [-4.189, -3.826, -9.929], [-1.214, -3.76, -9.886], [-3.28, -9.907, -9.81], [-3.138, -11.807, -9.675], [-0.098, -11.875, -9.525], [-1.464, -5.615, -9.494], [-4.539, -5.66, -9.301], [-3.014, -1.391, -8.956], [-1.46, -7.523, -8.892], [0.055, -1.468, -8.928], [-4.52, -7.544, -8.853], [-4.583, -11.665, -8.188], [-6.075, -5.492, -8.121], [-1.514, -11.658, -8.13], [-2.989, -5.512, -8.145], [-4.582, -1.256, -7.438], [-1.552, -1.237, -7.407], [-6.06, -7.426, -7.379], [-3.011, -7.421, -7.37], [-6.039, -9.333, -7.22], [-4.578, -3.198, -7.259], [-1.556, -3.165, -7.218], [-2.99, -9.324, -7.174], [-4.516, -10.331, -6.841], [-1.475, -10.327, -6.802], [-0.034, -4.11, -6.788], [-3.059, -4.136, -6.795], [-4.539, -7.039, -6.286], [-3.074, -0.946, -6.3], [-1.496, -7.048, -6.283], [-0.016, -0.962, -6.299], [-4.552, -10.769, -5.078], [-3.044, -4.644, -5.068], [-1.511, -10.785, -5.056], [-0.005, -4.635, -5.066], [-4.557, -7.505, -4.484], [-3.038, -1.377, -4.484], [-1.519, -7.505, -4.484], [0.0, -1.377, -4.484], [-4.557, -2.371, -4.196], [-3.038, -8.498, -4.196], [-1.519, -2.371, -4.196], [0.0, -8.498, -4.196], [-4.557, -4.28, -3.866], [-3.038, -10.408, -3.866], [-1.519, -4.28, -3.866], [0.0, -10.408, -3.866], [-4.557, -6.171, -3.178], [-3.038, -0.043, -3.178], [-1.519, -6.171, -3.178], [0.0, -0.043, -3.178], [-4.557, -10.242, -2.462], [-3.038, -4.115, -2.462], [-1.519, -10.242, -2.462], [0.0, -4.115, -2.462], [-4.557, -12.133, -1.775], [-3.038, -6.005, -1.775], [-1.519, -12.133, -1.775], [0.0, -6.005, -1.775], [-4.557, -1.787, -1.445], [-3.038, -7.915, -1.445], [-1.519, -1.787, -1.445], [0.0, -7.915, -1.445], [-4.557, -8.908, -1.156], [-3.038, -2.78, -1.156], [-1.519, -8.908, -1.156], [0.0, -2.78, -1.156], [-4.557, -5.652, -0.616], [-3.038, -11.78, -0.616], [-1.519, -5.652, -0.616], [0.0, -11.78, -0.616], [-4.557, -9.376, 0.616], [-3.038, -3.248, 0.616], [-1.519, -9.376, 0.616], [0.0, -3.248, 0.616], [-4.557, -6.119, 1.156], [-3.038, -12.247, 1.156], [-1.519, -6.119, 1.156], [0.0, -12.247, 1.156], [-4.557, -0.985, 1.445], [-3.038, -7.113, 1.445], [-1.519, -0.985, 1.445], [0.0, -7.113, 1.445], [-4.557, -2.894, 1.775], [-3.038, -9.022, 1.775], [-1.519, -2.894, 1.775], [0.0, -9.022, 1.775], [-4.557, -4.785, 2.462], [-3.038, -10.913, 2.462], [-1.519, -4.785, 2.462], [0.0, -10.913, 2.462], [-4.557, -8.857, 3.178], [-3.038, -2.729, 3.178], [-1.519, -8.857, 3.178], [0.0, -2.729, 3.178], [-4.557, -10.747, 3.866], [-3.038, -4.619, 3.866], [-1.519, -10.747, 3.866], [0.0, -4.619, 3.866], [-4.557, -0.401, 4.196], [-3.038, -6.529, 4.196], [-1.519, -0.401, 4.196], [0.0, -6.529, 4.196], [-4.557, -7.522, 4.484], [-3.038, -1.394, 4.484], [-1.519, -7.522, 4.484], [0.0, -1.394, 4.484], [-4.558, -4.273, 5.067], [-3.036, -10.378, 5.066], [-1.518, -4.28, 5.059], [-0.001, -10.362, 5.04], [-4.551, -7.967, 6.292], [-3.041, -1.883, 6.26], [-1.527, -7.956, 6.28], [0.003, -1.881, 6.263], [-6.075, -10.832, 6.789], [-1.516, -4.754, 6.81], [-4.56, -4.729, 6.828], [-3.036, -10.837, 6.833], [-4.564, -11.853, 7.108], [-1.507, -11.848, 7.165], [-6.068, -5.735, 7.211], [-3.046, -5.725, 7.226], [-1.514, -1.524, 7.361], [-4.563, -1.515, 7.368], [-6.074, -7.658, 7.389], [-3.043, -7.651, 7.415], [-1.52, -3.392, 8.107], [-0.02, -9.489, 8.104], [-4.559, -3.384, 8.163], [-3.013, -9.483, 8.171], [-3.038, -1.311, 8.792], [-6.074, -1.377, 8.858], [-1.524, -7.441, 8.882], [-4.558, -7.526, 9.002], [-3.021, -3.152, 9.398], [-1.493, -9.29, 9.464], [-6.091, -3.168, 9.698], [-4.524, -11.212, 9.7], [-1.551, -11.21, 9.834], [-4.582, -9.322, 9.783], [0.025, -12.164, 9.927], [-3.067, -5.093, 9.944], [-6.069, -5.083, 9.939], [-3.06, 0.013, 10.042], [-1.5, -6.091, 10.086], [-4.594, -6.114, 10.148], [-1.624, -3.022, 10.753], [-0.116, -9.25, 10.824], [-4.461, -2.849, 10.857], [-2.981, -9.114, 10.998], [-0.043, -0.113, 11.763], [-2.974, -0.098, 11.874], [-1.664, -6.274, 11.956], [-4.455, -6.235, 12.021], [-2.867, -4.269, 12.132], [-1.409, -10.74, 12.16], [-4.588, -1.32, 12.528], [-3.111, -7.83, 12.814], [-0.055, -6.036, 13.481], [-0.93, -3.344, 14.505], [-0.887, -8.836, 14.508], [-4.44, -3.465, 14.52], [-2.816, -10.351, 15.165], [-2.669, -5.19, 15.205], [-4.846, -8.06, 15.424], [-5.732, -1.325, 15.353], [-5.526, -10.807, 16.675], [-2.296, -7.687, 16.933], [-5.489, -4.716, 16.95], [-2.581, -1.624, 16.548], [-5.428, -7.774, 17.855], [-2.46, -4.656, 17.679], [-5.44, -1.634, 17.768], [-2.372, -10.832, 17.67], [-0.928, -9.316, 19.15], [-3.859, -6.256, 19.069], [-1.038, -2.998, 18.907], [-3.992, -0.002, 18.916], [-0.912, -0.129, 20.214], [-3.968, -9.339, 20.236], [-0.868, -6.126, 20.044], [-3.911, -3.009, 20.046], [-0.932, -9.419, 21.674], [-4.219, -5.784, 21.414], [-0.68, -3.268, 21.306], [-3.921, -0.076, 21.32]]}, "structure_relaxed_in_r2scan": {"lattice_angstrom": [[-6.077, 0.0, 0.0], [0.0, -12.256, 0.0], [-2.778, 3.671, 37.156]], "species": ["Ga", "Ga", "Ga", "Ga", "Ga", "Ga", "Er", "Er", "Er", "Er", "Er", "Er", "O", "O", "O", "O", "O", "O", "O", "O", "Ga", "Ga", "Ga", "Ga", "O", "O", "O", "O", "Ga", "Ga", "Ga", "Ga", "O", "O", "O", "O", "O", "O", "O", "O", "Ga", "Ga", "Ga", "Ga", "O", "O", "O", "O", "Ga", "Ga", "Ga", "Ga", "O", "O", "O", "O", "O", "O", "O", "O", "Ga", "Ga", "Ga", "Ga", "O", "O", "O", "O", "Ga", "Ga", "Ga", "Ga", "O", "O", "O", "O", "O", "O", "O", "O", "Ga", "Ga", "Ga", "Ga", "O", "O", "O", "O", "Ga", "Ga", "Ga", "Ga", "O", "O", "O", "O", "O", "O", "O", "O", "Ga", "Ga", "Ga", "Ga", "O", "O", "O", "O", "Ga", "Ga", "Ga", "Ga", "O", "O", "O", "O", "O", "O", "O", "O", "Ga", "Ga", "Ga", "Ga", "O", "O", "O", "O", "Ga", "Ga", "Ga", "Ga", "O", "O", "O", "O", "O", "O", "O", "O", "Ga", "Ga", "Ga", "Ga", "O", "O", "O", "O", "Ga", "Ga", "Ga", "Ga", "O", "O", "O", "O", "O", "O", "O", "O", "Ga", "Ga", "Ga", "O", "O", "Ga", "Ga", "O", "O", "Ga", "Ga", "Ga", "O", "O", "O", "O", "O", "O", "O", "O", "Er", "Er", "Er", "Er", "Er", "Ga", "Ga", "Ga", "Ga", "Ga", "Ga", "Ga", "Er", "Er", "Er", "Er", "Ga", "Ga", "Ga", "Ga", "Ga", "Ga", "Ga", "Ga", "Er", "Er", "Er", "Er", "Ga", "Ga", "Ga", "Ga"], "cartesian_positions_angstrom": [[-0.02, -8.326, -14.956], [-5.741, -5.306, -14.684], [-2.656, -11.456, -14.685], [-5.25, -10.875, -14.784], [-2.652, -5.569, -14.528], [-0.568, -0.636, -14.414], [-3.562, -8.697, -13.564], [-1.172, -3.094, -13.262], [-4.299, -0.965, -12.687], [-0.661, -7.003, -12.443], [-0.678, -10.605, -12.282], [-4.179, -4.633, -12.146], [-2.916, -2.652, -11.991], [-5.581, -2.735, -11.94], [-5.063, -8.506, -11.927], [-1.903, -8.736, -11.917], [-4.737, -12.138, -10.863], [-2.925, -5.909, -10.758], [-5.864, -5.862, -10.803], [-1.605, -12.008, -10.787], [-4.751, -8.881, -10.166], [-2.831, -2.748, -10.109], [-5.871, -2.806, -10.103], [-1.784, -8.927, -10.034], [-0.205, -9.939, -10.01], [-4.337, -3.823, -9.881], [-1.339, -3.76, -9.9], [-3.282, -9.924, -9.827], [-3.159, -11.824, -9.682], [-0.113, -11.869, -9.523], [-1.428, -5.647, -9.565], [-4.432, -5.747, -9.439], [-3.042, -1.395, -8.897], [-1.493, -7.536, -8.876], [0.006, -1.461, -8.863], [-4.556, -7.588, -8.839], [-4.601, -11.655, -8.17], [-6.042, -5.51, -8.136], [-1.52, -11.653, -8.109], [-2.992, -5.526, -8.084], [-4.578, -1.246, -7.418], [-1.543, -1.242, -7.404], [-6.048, -7.4, -7.408], [-3.003, -7.397, -7.375], [-6.049, -9.321, -7.18], [-4.572, -3.174, -7.16], [-1.541, -3.168, -7.151], [-2.998, -9.311, -7.131], [-4.525, -10.316, -6.842], [-1.483, -10.319, -6.804], [-0.018, -4.16, -6.814], [-3.055, -4.159, -6.798], [-4.537, -7.05, -6.266], [-3.063, -0.919, -6.273], [-1.482, -7.054, -6.266], [-0.014, -0.926, -6.268], [-4.553, -10.749, -5.053], [-3.041, -4.63, -5.033], [-1.512, -10.761, -5.031], [-0.003, -4.624, -5.043], [-4.557, -7.505, -4.484], [-3.038, -1.377, -4.484], [-1.519, -7.505, -4.484], [0.0, -1.377, -4.484], [-4.557, -2.371, -4.196], [-3.038, -8.498, -4.196], [-1.519, -2.371, -4.196], [0.0, -8.498, -4.196], [-4.557, -4.28, -3.866], [-3.038, -10.408, -3.866], [-1.519, -4.28, -3.866], [0.0, -10.408, -3.866], [-4.557, -6.171, -3.178], [-3.038, -0.043, -3.178], [-1.519, -6.171, -3.178], [0.0, -0.043, -3.178], [-4.557, -10.242, -2.462], [-3.038, -4.115, -2.462], [-1.519, -10.242, -2.462], [0.0, -4.115, -2.462], [-4.557, -12.133, -1.775], [-3.038, -6.005, -1.775], [-1.519, -12.133, -1.775], [0.0, -6.005, -1.775], [-4.557, -1.787, -1.445], [-3.038, -7.915, -1.445], [-1.519, -1.787, -1.445], [0.0, -7.915, -1.445], [-4.557, -8.908, -1.156], [-3.038, -2.78, -1.156], [-1.519, -8.908, -1.156], [0.0, -2.78, -1.156], [-4.557, -5.652, -0.616], [-3.038, -11.78, -0.616], [-1.519, -5.652, -0.616], [0.0, -11.78, -0.616], [-4.557, -9.376, 0.616], [-3.038, -3.248, 0.616], [-1.519, -9.376, 0.616], [0.0, -3.248, 0.616], [-4.557, -6.119, 1.156], [-3.038, -12.247, 1.156], [-1.519, -6.119, 1.156], [0.0, -12.247, 1.156], [-4.557, -0.985, 1.445], [-3.038, -7.113, 1.445], [-1.519, -0.985, 1.445], [0.0, -7.113, 1.445], [-4.557, -2.894, 1.775], [-3.038, -9.022, 1.775], [-1.519, -2.894, 1.775], [0.0, -9.022, 1.775], [-4.557, -4.785, 2.462], [-3.038, -10.913, 2.462], [-1.519, -4.785, 2.462], [0.0, -10.913, 2.462], [-4.557, -8.857, 3.178], [-3.038, -2.729, 3.178], [-1.519, -8.857, 3.178], [0.0, -2.729, 3.178], [-4.557, -10.747, 3.866], [-3.038, -4.619, 3.866], [-1.519, -10.747, 3.866], [0.0, -4.619, 3.866], [-4.557, -0.401, 4.196], [-3.038, -6.529, 4.196], [-1.519, -0.401, 4.196], [0.0, -6.529, 4.196], [-4.557, -7.522, 4.484], [-3.038, -1.394, 4.484], [-1.519, -7.522, 4.484], [0.0, -1.394, 4.484], [-4.556, -4.285, 5.048], [-3.033, -10.394, 5.045], [-1.519, -4.293, 5.035], [-0.0, -10.378, 5.021], [-4.546, -7.969, 6.278], [-3.033, -1.868, 6.241], [-1.519, -7.948, 6.266], [0.018, -1.876, 6.248], [-6.067, -10.825, 6.799], [-1.517, -4.75, 6.811], [-4.555, -4.719, 6.837], [-3.025, -10.838, 6.838], [-4.555, -11.854, 7.054], [-1.496, -11.855, 7.115], [-6.064, -5.736, 7.146], [-3.045, -5.735, 7.174], [-1.498, -1.533, 7.371], [-4.547, -1.518, 7.384], [-6.066, -7.657, 7.412], [-3.035, -7.656, 7.428], [-1.529, -3.38, 8.059], [-0.018, -9.485, 8.088], [-4.516, -3.373, 8.14], [-2.973, -9.479, 8.138], [-3.008, -1.293, 8.768], [-6.045, -1.372, 8.836], [-1.484, -7.425, 8.874], [-4.537, -7.517, 8.974], [-2.977, -3.145, 9.409], [-1.483, -9.287, 9.5], [-6.011, -3.137, 9.783], [-4.479, -11.204, 9.657], [-1.501, -11.217, 9.84], [-4.554, -9.317, 9.814], [0.079, -12.167, 9.934], [-2.99, -5.082, 9.925], [-5.983, -5.061, 9.866], [-3.02, 0.021, 10.047], [-1.414, -6.06, 10.089], [-4.514, -6.098, 10.148], [-1.572, -3.009, 10.72], [-0.085, -9.267, 10.82], [-4.387, -2.796, 10.827], [-2.94, -9.094, 10.922], [0.066, -0.142, 11.749], [-2.915, -0.089, 11.861], [-1.518, -6.258, 11.94], [-4.358, -6.253, 11.988], [-2.76, -4.281, 12.152], [-1.316, -10.827, 12.194], [-4.49, -1.317, 12.602], [-2.958, -7.808, 12.747], [0.087, -6.151, 13.504], [-0.834, -3.356, 14.239], [-0.956, -8.916, 14.502], [-4.35, -3.584, 14.431], [-2.823, -10.407, 15.109], [-2.427, -5.106, 15.132], [-4.687, -8.576, 14.976], [-5.674, -1.44, 15.28], [-5.674, -10.936, 16.533], [-2.514, -7.674, 16.708], [-5.71, -4.608, 16.843], [-2.629, -1.668, 16.414], [-5.59, -7.806, 17.36], [-2.69, -4.621, 17.585], [-5.606, -1.635, 17.696], [-2.434, -10.982, 17.559], [-1.02, -9.324, 18.814], [-4.074, -6.331, 18.786], [-1.226, -3.004, 18.788], [-4.126, -0.025, 18.788], [-1.052, -0.217, 20.062], [-4.082, -9.268, 19.851], [-1.094, -6.25, 19.777], [-4.055, -3.068, 19.908], [-1.051, -9.426, 21.29], [-4.607, -5.841, 21.102], [-0.916, -3.338, 21.172], [-4.1, -0.119, 21.171]]}}], "notes_on_the_results": {"notes": ["in cell 1 one or more of the contact's atoms have at least four O neighbours, as in their oxide, which the mixed layer's thickness can miss; the barrier is that of this reacted interface", "at electron barriers under 0.31 eV the Fermi level is inside r²SCAN's own conduction band, whose electrons may hold the barrier up", "a negative interface energy may mean that the two crystals gain by reacting, or may come from where a free chemical potential was put in its range. The barrier is that of the arrangements found, and another search could give a different one", "the search could add or remove atoms at the chemical potentials given, as if from a reservoir, and the interface energy includes what that gained; had the two crystals been their only source, with pure elements left over, the same cells would give 0.33 J/m², or less if those elements reacted in turn", "the valence edge is the highest level on the k-mesh, without spin–orbit coupling, so the gap and the hole barrier may be a little over this method's converged values", "the bulk lattices, and any relaxation that isn't's, with its printed forces, are from older builds, which hold a lanthanide's 4f shell in the core by other PAW files: pslibrary's, with an added f projector"]}, "run_times": ["structure search with the learned potential PET-MAD (212 atoms): 1,120 s on 16 vCPUs (AMD EPYC).", "r²SCAN relaxation (212 atoms): 716 s on 16 vCPUs (AMD EPYC).", "r²SCAN single point of a contact's cell (212 atoms): 84 s on 32 vCPUs (Intel Xeon).", "r²SCAN single point of the bulk semiconductor in the DFT code (10 atoms): 6 s on 16 vCPUs (AMD EPYC).", "r²SCAN single points of the bulk references in the DFT code, 5 runs (2 to 10 atoms): 3 to 8 s each on 8 vCPUs (AMD EPYC, Intel Xeon)."]}